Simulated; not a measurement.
{"formula": "AgCO2", "space_group": "P2_1/c", "property": "infrared spectrum", "method": {"name": "r²SCAN, from the harmonic vibrations at Γ and the Born charges", "program": "dft", "known_error": "In our tests of r²SCAN on 200 measured infrared and Raman lines of 41 crystals, half of the frequencies were within 1.6% and nine in ten within 7%, soft ones worst, but no intensity was compared with a measurement."}, "notes": ["By symmetry, the optical modes are 12Ag + 12Bg, seen in Raman spectra alone; and 11Au + 10Bu, seen in infrared spectra alone.", "Only a few kinds of bond are examined in naming a mode's motion, so it may also stretch others.", "The lines are at their harmonic, transverse frequencies. Stability away from Γ wasn't calculated. Intensities are areas, averaged over directions and for a mole of the formula as it's written. A relative one has the largest as 100, and is null where symmetry forbids the line. Brackets give the direction of the field that is absorbed. Only the main shares of the kinetic energy are given.", "The remaining notes are on the crystal's structure and ground state.", "r²SCAN puts Cu's and Ag's filled d levels too high, so such a compound's gap is typically 0.8 to 1.5 eV too narrow, and can close."], "values": {"infrared_active_lines": 21, "strongest_line_cm-1": 1576, "its_intensity_km_per_mol": 1111, "total_intensity_km_per_mol": 1721, "highest_polar_longitudinal_frequency_cm-1": 1665, "lines": [{"frequency_cm-1": 38, "symmetry": "Bg", "relative_intensity": null, "raman_active": true, "kinetic_energy": "Ag 98%"}, {"frequency_cm-1": 39, "symmetry": "Au (∥ b)", "relative_intensity": 0, "raman_active": false, "kinetic_energy": "Ag 89%"}, {"frequency_cm-1": 41, "symmetry": "Ag", "relative_intensity": null, "raman_active": true, "kinetic_energy": "Ag 99%"}, {"frequency_cm-1": 65, "symmetry": "Au (∥ b)", "relative_intensity": 0, "raman_active": false, "kinetic_energy": "Ag 97%"}, {"frequency_cm-1": 66, "symmetry": "Bu (⊥ b)", "relative_intensity": 0, "raman_active": false, "kinetic_energy": "Ag 42%, O 42%, C 17%", "motion": "shifts C₂O₄ groups"}, {"frequency_cm-1": 79, "symmetry": "Bu (⊥ b)", "relative_intensity": 2, "raman_active": false, "kinetic_energy": "Ag 56%, O 31%"}, {"frequency_cm-1": 87, "symmetry": "Ag", "relative_intensity": null, "raman_active": true, "kinetic_energy": "Ag 77%, O 22%"}, {"frequency_cm-1": 88, "symmetry": "Au (∥ b)", "relative_intensity": 0, "raman_active": false, "kinetic_energy": "O 63%, C 25%", "motion": "shifts C₂O₄ groups"}, {"frequency_cm-1": 103, "symmetry": "Bg", "relative_intensity": null, "raman_active": true, "kinetic_energy": "O 79%, Ag 21%", "motion": "turns C₂O₄ groups"}, {"frequency_cm-1": 115, "symmetry": "Ag", "relative_intensity": null, "raman_active": true, "kinetic_energy": "Ag 56%, O 44%"}, {"frequency_cm-1": 115, "symmetry": "Au (∥ b)", "relative_intensity": 0, "raman_active": false, "kinetic_energy": "O 97%", "motion": "bends C₂O₄ groups"}, {"frequency_cm-1": 120, "symmetry": "Bg", "relative_intensity": null, "raman_active": true, "kinetic_energy": "Ag 83%, O 17%"}, {"frequency_cm-1": 127, "symmetry": "Ag", "relative_intensity": null, "raman_active": true, "kinetic_energy": "O 54%, Ag 45%", "motion": "turns C₂O₄ groups"}, {"frequency_cm-1": 131, "symmetry": "Bu (⊥ b)", "relative_intensity": 3, "raman_active": false, "kinetic_energy": "O 77%"}, {"frequency_cm-1": 141, "symmetry": "Bg", "relative_intensity": null, "raman_active": true, "kinetic_energy": "Ag 69%, O 29%"}, {"frequency_cm-1": 143, "symmetry": "Bu (⊥ b)", "relative_intensity": 4, "raman_active": false, "kinetic_energy": "O 73%, Ag 16%"}, {"frequency_cm-1": 150, "symmetry": "Ag", "relative_intensity": null, "raman_active": true, "kinetic_energy": "O 90%", "motion": "turns C₂O₄ groups"}, {"frequency_cm-1": 171, "symmetry": "Bg", "relative_intensity": null, "raman_active": true, "kinetic_energy": "O 77%", "motion": "turns C₂O₄ groups"}, {"frequency_cm-1": 194, "symmetry": "Bg", "relative_intensity": null, "raman_active": true, "kinetic_energy": "O 77%", "motion": "turns C₂O₄ groups"}, {"frequency_cm-1": 197, "symmetry": "Au (∥ b)", "relative_intensity": 0, "raman_active": false, "kinetic_energy": "O 71%, C 26%", "motion": "shifts C₂O₄ groups"}, {"frequency_cm-1": 211, "symmetry": "Ag", "relative_intensity": null, "raman_active": true, "kinetic_energy": "O 70%, Ag 22%", "motion": "turns C₂O₄ groups"}, {"frequency_cm-1": 260, "symmetry": "Bu (⊥ b)", "relative_intensity": 0, "raman_active": false, "kinetic_energy": "O 52%, Ag 29%, C 18%", "motion": "shifts C₂O₄ groups"}, {"frequency_cm-1": 268, "symmetry": "Au (∥ b)", "relative_intensity": 6, "raman_active": false, "kinetic_energy": "O 53%, Ag 27%, C 20%", "motion": "shifts C₂O₄ groups"}, {"frequency_cm-1": 402, "symmetry": "Au (∥ b)", "relative_intensity": 0, "raman_active": false, "kinetic_energy": "O 96%", "motion": "bends C₂O₄ groups"}, {"frequency_cm-1": 410, "symmetry": "Bu (⊥ b)", "relative_intensity": 0, "raman_active": false, "kinetic_energy": "O 96%", "motion": "bends C₂O₄ groups"}, {"frequency_cm-1": 518, "symmetry": "Ag", "relative_intensity": null, "raman_active": true, "kinetic_energy": "O 91%", "motion": "bends C₂O₄ groups"}, {"frequency_cm-1": 522, "symmetry": "Bu (⊥ b)", "relative_intensity": 6, "raman_active": false, "kinetic_energy": "C 71%, O 29%", "motion": "bends C₂O₄ groups"}, {"frequency_cm-1": 522, "symmetry": "Au (∥ b)", "relative_intensity": 1, "raman_active": false, "kinetic_energy": "C 71%, O 29%", "motion": "bends C₂O₄ groups"}, {"frequency_cm-1": 530, "symmetry": "Bg", "relative_intensity": null, "raman_active": true, "kinetic_energy": "O 91%", "motion": "bends C₂O₄ groups"}, {"frequency_cm-1": 599, "symmetry": "Ag", "relative_intensity": null, "raman_active": true, "kinetic_energy": "O 84%", "motion": "bends C₂O₄ groups"}, {"frequency_cm-1": 607, "symmetry": "Bg", "relative_intensity": null, "raman_active": true, "kinetic_energy": "O 83%, C 16%", "motion": "bends C₂O₄ groups"}, {"frequency_cm-1": 775, "symmetry": "Au (∥ b)", "relative_intensity": 6, "raman_active": false, "kinetic_energy": "O 72%, C 28%", "motion": "bends C₂O₄ groups"}, {"frequency_cm-1": 778, "symmetry": "Bu (⊥ b)", "relative_intensity": 1, "raman_active": false, "kinetic_energy": "O 72%, C 28%", "motion": "bends C₂O₄ groups"}, {"frequency_cm-1": 838, "symmetry": "Bg", "relative_intensity": null, "raman_active": true, "kinetic_energy": "C 89%", "motion": "bends C₂O₄ groups"}, {"frequency_cm-1": 838, "symmetry": "Ag", "relative_intensity": null, "raman_active": true, "kinetic_energy": "C 89%", "motion": "bends C₂O₄ groups"}, {"frequency_cm-1": 901, "symmetry": "Bg", "relative_intensity": null, "raman_active": true, "kinetic_energy": "O 72%, C 28%", "motion": "stretches C–C"}, {"frequency_cm-1": 905, "symmetry": "Ag", "relative_intensity": null, "raman_active": true, "kinetic_energy": "O 71%, C 29%", "motion": "stretches C–C"}, {"frequency_cm-1": 1327, "symmetry": "Au (∥ b)", "relative_intensity": 19, "raman_active": false, "kinetic_energy": "O 56%, C 44%", "motion": "stretches C–O symmetrically"}, {"frequency_cm-1": 1338, "symmetry": "Bu (⊥ b)", "relative_intensity": 4, "raman_active": false, "kinetic_energy": "O 56%, C 44%", "motion": "stretches C–O symmetrically"}, {"frequency_cm-1": 1407, "symmetry": "Bg", "relative_intensity": null, "raman_active": true, "kinetic_energy": "C 63%, O 37%", "motion": "stretches C–O symmetrically"}, {"frequency_cm-1": 1408, "symmetry": "Ag", "relative_intensity": null, "raman_active": true, "kinetic_energy": "C 62%, O 38%", "motion": "stretches C–O symmetrically"}, {"frequency_cm-1": 1576, "symmetry": "Bu (⊥ b)", "relative_intensity": 100, "raman_active": false, "kinetic_energy": "C 70%, O 30%", "motion": "stretches C–O antisymmetrically"}, {"frequency_cm-1": 1578, "symmetry": "Ag", "relative_intensity": null, "raman_active": true, "kinetic_energy": "C 76%, O 24%", "motion": "stretches C–O antisymmetrically"}, {"frequency_cm-1": 1606, "symmetry": "Bg", "relative_intensity": null, "raman_active": true, "kinetic_energy": "C 74%, O 26%", "motion": "stretches C–O antisymmetrically"}, {"frequency_cm-1": 1653, "symmetry": "Au (∥ b)", "relative_intensity": 1, "raman_active": false, "kinetic_energy": "C 69%, O 31%", "motion": "stretches C–O antisymmetrically"}]}, "structure": {"cell": {"a": 3.348, "b": 6.308, "c": 9.456, "beta": 103.18}, "sites": [["Ag", "4e", 0.1341, 0.0047, 0.1529], ["C", "4e", 0.4024, 0.6114, 0.0027], ["O", "4e", 0.1561, 0.6724, 0.8891], ["O", "4e", 0.497, 0.2119, 0.3801]], "relaxed_in": "r²SCAN", "starting_structure": "a measured one from the Crystallography Open Database"}, "ground_state": {"method": "r²SCAN", "program": "dft", "energy_above_hull_meV_per_atom": 186, "magnetic_order": "none"}, "notes_on_the_results": {"notes": ["The Born charges, as means over directions and each element's atoms, are 1.32 for Ag, 1.53 for C and −1.43 for O. A line's dipole needn't follow from the mean Born charges, since their principal values run from 0.99 to 1.57 for Ag, from 0.56 to 2.79 for C and from −2.28 to −0.75 for O."]}, "run_times": {"this_property": ["r²SCAN DFPT Γ-point phonons, permittivity and Born charges with their ground state (16 atoms, 72 k-points, further k-points of its own for the field's response): 41 s on 16 vCPUs (AMD EPYC)."]}}